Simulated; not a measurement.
{"formula": "Y6Ni20P13", "space_group": "P-6", "property": "orbital make-up of the electronic states", "method": {"name": "r²SCAN, with Löwdin's projections of the states", "program": "our DFT code", "known_error": "In our tests on 61 crystals, our DFT code and VASP agreed within 0.05 eV on a centre and 1 point on a share nine times in ten, but another choice of orbitals often changes a share by 10 to 60% of itself, and typically moves a centre by 0.1 eV, or by 0.3 for an early metal's d and 0.7 for a metal's p."}, "notes": ["Our DFT code projects the states on free atoms' orbitals, made orthogonal by Löwdin's method, and our own script averages over energy, so counts and shares are approximate.", "A shell's centre is the mean energy of the middle 80% of its filled states, over all its element's atoms, and its marks are the means around their 10% and 90% points. Its count includes its share of the bonds, so a formally empty shell has one too.", "Energies are from the Fermi level, and states are counted down to −12 eV, or −17 for Y 4d and P 3p. A shell may have gaps between its marks, so its centre is a mean and needn't be a level. Weight in a distant band can pull a mark far out, and the centre too.", "Densities of states are of both spins, and are converged to about 5%, except beside narrow peaks and in dips. Those at the Fermi level are averaged over about 0.1 eV, so beside a steep edge they take in its tail.", "The rest of the states lies in shells that aren't named, such as most elements' outer s, or in no orbital, as between the atoms. Most metals' empty p shells aren't projected on, so their neighbours' counts and shares take in part of that weight.", "The d shell of Y is wide enough to take in part of the neighbours' states, so its weight in the filled states and at the Fermi level can be too high."], "values": {"filled_shells": {"Y 4d": {"electrons_per_atom": 2.4, "centre_eV": -3.28, "lower_mark_eV": null, "upper_mark_eV": -0.4}, "Ni 3d": {"electrons_per_atom": 8.9, "centre_eV": -2.37, "lower_mark_eV": -4.5, "upper_mark_eV": -0.9}, "P 3p": {"electrons_per_atom": 3.9, "centre_eV": -4.99, "lower_mark_eV": -7.0, "upper_mark_eV": -1.6}}, "states_at_the_fermi_level_per_eV_per_atom": 0.54, "mean_states_per_eV_per_atom_in_ranges_from_the_fermi_level": {"−1.5 to 0 eV": 0.78, "−0.3 to 0 eV": 0.72, "0 to 0.3 eV": 0.42, "0 to 1.5 eV": 0.36}, "shares_at_the_fermi_level_percent": {"Ni 3d": 57, "P 3p": 19, "Y 4d": 16, "the rest": 8}, "states_at_the_fermi_level_per_eV_per_atom_of_its_element": {"Y 4d": 0.57, "Ni 3d": 0.61, "P 3p": 0.31}}, "structure": {"cell": {"a": 12.578, "c": 3.743}, "sites": [["Y", "3j", 0.1365, 0.5215, 0], ["Y", "3k", 0.1971, 0.1457, 0.5], ["Ni", "1a", 0, 0, 0], ["Ni", "1d", "1/3", "2/3", 0.5], ["Ni", "3j", 0.1053, 0.7504, 0], ["Ni", "3j", 0.3477, 0.0928, 0], ["Ni", "3j", 0.5622, 0.1383, 0], ["Ni", "3k", 0.0783, 0.3112, 0.5], ["Ni", "3k", 0.4214, 0.4038, 0.5], ["Ni", "3k", 0.5184, 0.262, 0.5], ["P", "1e", "2/3", "1/3", 0], ["P", "3j", 0.0517, 0.1963, 0], ["P", "3j", 0.3844, 0.2867, 0], ["P", "3k", 0.1899, 0.7203, 0.5], ["P", "3k", 0.4349, 0.0563, 0.5]], "relaxed_in": "r²SCAN", "starting_structure": "a calculated one from the Materials Project"}, "ground_state": {"method": "r²SCAN", "program": "our DFT code", "energy_above_hull_meV_per_atom": 0, "magnetic_order": "none"}, "notes_on_the_results": {"notes": ["Part of Y 4d lies far down, among the s bands, which pull its lower mark down to −9.7 eV, so that isn't given as a value.", "Within 1.5 eV of the Fermi level the density of states, per eV and atom and averaged over about 0.1 eV, is highest (1.24) at the lower end of that range. Within 1.5 eV of the Fermi level it is lowest (0.31) at +0.60 eV."]}, "run_times": {"this_property": ["Our DFT code, r²SCAN single point with density of states (39 atoms, 160 k-points, 648-point k-mesh for the density of states): 5.6 min on 16 vCPUs (AMD EPYC)."]}}